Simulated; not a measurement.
{"material": "amorphous Ca₂Sc₂O₅ on GaN", "family": "amorphous insulators on GaN and silicon carbide", "design": {"channel": "GaN", "host": "Ca", "guest": "Sc", "share": 0.5, "nitrogen": 0}, "what": "one periodic stack of amorphous Ca₂Sc₂O₅ and GaN(0001), with two interfaces", "formula": "Ca26Ga120Sc26H18N120O74", "method": "Quenched from the melt with the learned potential PET-MAD, and partly relaxed in r²SCAN with the channel's inner planes held. The barriers use this stack's line-up, HSE06 edges for the channel, and dielectric-dependent PBE0 edges for the vibrating glass. The channel is two mirrored halves, whose backs are capped with hydrogen and face each other across a gap.", "check_against_measurements": {"summary": "Barriers for holes were compared with 18 photoemission values from three groups, mostly of simple oxides on GaN. A change of insulator within one group's values was 0.63 eV off, against 1.03 eV for predicting no change, but among the metal oxides alone it was hardly better than predicting no change. Barriers for electrons failed the same check (1.6 eV off, no better than no change), and oxynitrides, the interface's own dipole and the other properties are unchecked.", "properties": {"barrier for holes": {"bar": "missed, with an error in a change of 0.63 eV, where 0.5 was allowed and predicting no change gives 1.03", "least_change_taken_as_resolved": "0.65 eV"}}, "failed": {"barrier for electrons": "an error in a change of 1.63 eV, against a bar of 0.50 and 1.60 for predicting no change"}}, "known_limit": "Against 12 measured cases on GaN and SiC, ten of this method's conduction edges were within about 0.8 eV, as often high as low. MgO's was about 3 eV too low, and that of an oxide of Al and Ti 1.5 eV too high. So a change in the barrier for electrons between insulators was no better than predicting none.", "caveats": ["By our own rule, a cell is partly crystallised if its cations' strongest Bragg peak is over half a perfect crystal's. Glassy ones have 0.15 to 0.4 of it, and some lie between.", "The hybrid's gaps of these glasses can miss those of real films by about 2 eV either way. Silica's is 9.9 eV against a measured 8.9 (Afanas'ev and Stesmans, 2000), and MgO's barriers on GaN are 2.3 eV for holes and 0.1 for electrons, against a measured 1.2 and 2.8 (Supardan and colleagues, 2019)."], "quench_ps": 13.8, "partly_crystallised": false, "strongest_bragg_peak_of_the_cations": 0.372, "barriers_ev": {"electrons": 1.812, "holes": 0.684}, "r2scan_gap_at_one_k_point_ev": 1.961, "largest_force_left_ev_angstrom": 0.383, "structure_from_learned_potential": {"lattice_angstrom": [[9.567, 5.524, 0.0], [-9.567, 5.524, 0.0], [0.0, 0.0, 48.926]], "sites_fractional": [["Ga", 0.9943, 0.4948, 0.5769], ["Ga", 0.1657, 0.8354, 0.5758], ["Ga", 0.998, 0.9963, 0.574], ["Ga", 0.1596, 0.3292, 0.5736], ["Ga", 0.3321, 0.6679, 0.563], ["Ga", 0.3335, 0.1694, 0.5757], ["Ga", 0.4938, 0.5111, 0.5743], ["Ga", 0.6689, 0.8341, 0.5668], ["Ga", 0.4974, 0.0007, 0.576], ["Ga", 0.6667, 0.334, 0.5757], ["Ga", 0.8336, 0.6633, 0.5758], ["Ga", 0.8341, 0.1678, 0.577], ["N", 0.1629, 0.6663, 0.5615], ["N", 0.332, 0.0016, 0.5615], ["N", 0.1655, 0.1652, 0.5609], ["N", 0.3258, 0.4971, 0.5585], ["N", 0.5016, 0.8357, 0.5596], ["N", 0.4993, 0.3405, 0.5626], ["N", 0.6683, 0.6668, 0.5604], ["N", 0.8338, 0.0021, 0.5605], ["N", 0.665, 0.1656, 0.5619], ["N", 0.8326, 0.4986, 0.5611], ["N", 0.9978, 0.8297, 0.5608], ["N", 0.996, 0.3326, 0.5607], ["Ga", 0.1615, 0.6662, 0.5201], ["Ga", 0.3329, 0.0005, 0.5214], ["Ga", 0.1672, 0.1663, 0.521], ["Ga", 0.3323, 0.4963, 0.5188], ["Ga", 0.5018, 0.8368, 0.5185], ["Ga", 0.5002, 0.3334, 0.5217], ["Ga", 0.6677, 0.6647, 0.52], ["Ga", 0.8362, 0.0034, 0.5201], ["Ga", 0.6673, 0.1673, 0.5218], ["Ga", 0.8329, 0.4993, 0.5213], ["Ga", 0.9994, 0.8326, 0.5211], ["Ga", 0.9991, 0.3335, 0.5212], ["N", 0.0, 0.5, 0.5073], ["N", 0.1667, 0.8333, 0.5073], ["N", 0.0, 0.0, 0.5073], ["N", 0.1667, 0.3333, 0.5073], ["N", 0.3333, 0.6667, 0.5073], ["N", 0.3333, 0.1667, 0.5073], ["N", 0.5, 0.5, 0.5073], ["N", 0.6667, 0.8333, 0.5073], ["N", 0.5, 0.0, 0.5073], ["N", 0.6667, 0.3333, 0.5073], ["N", 0.8333, 0.6667, 0.5073], ["N", 0.8333, 0.1667, 0.5073], ["Ga", 0.0, 0.5, 0.4673], ["Ga", 0.1667, 0.8333, 0.4673], ["Ga", 0.0, 0.0, 0.4673], ["Ga", 0.1667, 0.3333, 0.4673], ["Ga", 0.3333, 0.6667, 0.4673], ["Ga", 0.3333, 0.1667, 0.4673], ["Ga", 0.5, 0.5, 0.4673], ["Ga", 0.6667, 0.8333, 0.4673], ["Ga", 0.5, 0.0, 0.4673], ["Ga", 0.6667, 0.3333, 0.4673], ["Ga", 0.8333, 0.6667, 0.4673], ["Ga", 0.8333, 0.1667, 0.4673], ["N", 0.1667, 0.6667, 0.4542], ["N", 0.3333, 1.0, 0.4542], ["N", 0.1667, 0.1667, 0.4542], ["N", 0.3333, 0.5, 0.4542], ["N", 0.5, 0.8333, 0.4542], ["N", 0.5, 0.3333, 0.4542], ["N", 0.6667, 0.6667, 0.4542], ["N", 0.8333, 1.0, 0.4542], ["N", 0.6667, 0.1667, 0.4542], ["N", 0.8333, 0.5, 0.4542], ["N", 0.0, 0.8333, 0.4542], ["N", 1.0, 0.3333, 0.4542], ["Ga", 0.1667, 0.6667, 0.4142], ["Ga", 0.3333, 1.0, 0.4142], ["Ga", 0.1667, 0.1667, 0.4142], ["Ga", 0.3333, 0.5, 0.4142], ["Ga", 0.5, 0.8333, 0.4142], ["Ga", 0.5, 0.3333, 0.4142], ["Ga", 0.6667, 0.6667, 0.4142], ["Ga", 0.8333, 1.0, 0.4142], ["Ga", 0.6667, 0.1667, 0.4142], ["Ga", 0.8333, 0.5, 0.4142], ["Ga", 0.0, 0.8333, 0.4142], ["Ga", 1.0, 0.3333, 0.4142], ["N", 0.0, 0.5, 0.4011], ["N", 0.1667, 0.8333, 0.4011], ["N", 0.0, 0.0, 0.4011], ["N", 0.1667, 0.3333, 0.4011], ["N", 0.3333, 0.6667, 0.4011], ["N", 0.3333, 0.1667, 0.4011], ["N", 0.5, 0.5, 0.4011], ["N", 0.6667, 0.8333, 0.4011], ["N", 0.5, 0.0, 0.4011], ["N", 0.6667, 0.3333, 0.4011], ["N", 0.8333, 0.6667, 0.4011], ["N", 0.8333, 0.1667, 0.4011], ["Ga", 0.0, 0.5, 0.3611], ["Ga", 0.1667, 0.8333, 0.3611], ["Ga", 0.0, 0.0, 0.3611], ["Ga", 0.1667, 0.3333, 0.3611], ["Ga", 0.3333, 0.6667, 0.3611], ["Ga", 0.3333, 0.1667, 0.3611], ["Ga", 0.5, 0.5, 0.3611], ["Ga", 0.6667, 0.8333, 0.3611], ["Ga", 0.5, 0.0, 0.3611], ["Ga", 0.6667, 0.3333, 0.3611], ["Ga", 0.8333, 0.6667, 0.3611], ["Ga", 0.8333, 0.1667, 0.3611], ["N", 0.1667, 0.6667, 0.3481], ["N", 0.3333, 1.0, 0.3481], ["N", 0.1667, 0.1667, 0.3481], ["N", 0.3333, 0.5, 0.3481], ["N", 0.5, 0.8333, 0.3481], ["N", 0.5, 0.3333, 0.3481], ["N", 0.6667, 0.6667, 0.3481], ["N", 0.8333, 1.0, 0.3481], ["N", 0.6667, 0.1667, 0.3481], ["N", 0.8333, 0.5, 0.3481], ["N", 0.0, 0.8333, 0.3481], ["N", 1.0, 0.3333, 0.3481], ["H", 0.3333, 1.0, 0.3272], ["H", 0.1667, 0.1667, 0.3272], ["H", 0.3333, 0.5, 0.3272], ["H", 0.5, 0.8333, 0.3272], ["H", 0.6667, 0.6667, 0.3272], ["H", 0.6667, 0.1667, 0.3272], ["H", 0.8333, 0.5, 0.3272], ["H", 0.0, 0.8333, 0.3272], ["H", 1.0, 0.3333, 0.3272], ["Ga", 0.9975, 0.4992, 0.9973], ["Ga", 0.1688, 0.8329, 0.0077], ["Ga", 0.9954, 0.0024, 0.9971], ["Ga", 0.1744, 0.3305, 0.9981], ["Ga", 0.3343, 0.6607, 0.9994], ["Ga", 0.3225, 0.1517, 0.0018], ["Ga", 0.498, 0.494, 0.9961], ["Ga", 0.6662, 0.8308, 0.0071], ["Ga", 0.4997, 0.9971, 0.0011], ["Ga", 0.6646, 0.3296, 0.9986], ["Ga", 0.835, 0.6649, 0.9955], ["Ga", 0.8309, 0.1667, 0.9975], ["N", 0.167, 0.6633, 0.0127], ["N", 0.3363, 0.995, 0.016], ["N", 0.1593, 0.1611, 0.0135], ["N", 0.3363, 0.4965, 0.013], ["N", 0.4982, 0.8293, 0.0138], ["N", 0.4941, 0.3262, 0.0115], ["N", 0.6676, 0.6624, 0.0112], ["N", 0.8311, 0.0011, 0.0131], ["N", 0.6669, 0.1649, 0.0131], ["N", 0.8312, 0.5001, 0.0119], ["N", 0.999, 0.8336, 0.0112], ["N", 0.0027, 0.3321, 0.0106], ["Ga", 0.1663, 0.6635, 0.0534], ["Ga", 0.3353, 0.0012, 0.0551], ["Ga", 0.1652, 0.1666, 0.0529], ["Ga", 0.3339, 0.4986, 0.0525], ["Ga", 0.4982, 0.8328, 0.054], ["Ga", 0.4999, 0.3331, 0.0521], ["Ga", 0.6664, 0.6631, 0.0527], ["Ga", 0.8352, 0.0028, 0.0534], ["Ga", 0.6678, 0.1674, 0.0527], ["Ga", 0.8333, 0.5, 0.0519], ["Ga", 0.9972, 0.8334, 0.0528], ["Ga", 0.0008, 0.3332, 0.0515], ["N", 0.0, 0.5, 0.0662], ["N", 0.1667, 0.8333, 0.0662], ["N", 0.0, 0.0, 0.0662], ["N", 0.1667, 0.3333, 0.0662], ["N", 0.3333, 0.6667, 0.0662], ["N", 0.3333, 0.1667, 0.0662], ["N", 0.5, 0.5, 0.0662], ["N", 0.6667, 0.8333, 0.0662], ["N", 0.5, 0.0, 0.0662], ["N", 0.6667, 0.3333, 0.0662], ["N", 0.8333, 0.6667, 0.0662], ["N", 0.8333, 0.1667, 0.0662], ["Ga", 0.0, 0.5, 0.1062], ["Ga", 0.1667, 0.8333, 0.1062], ["Ga", 0.0, 0.0, 0.1062], ["Ga", 0.1667, 0.3333, 0.1062], ["Ga", 0.3333, 0.6667, 0.1062], ["Ga", 0.3333, 0.1667, 0.1062], ["Ga", 0.5, 0.5, 0.1062], ["Ga", 0.6667, 0.8333, 0.1062], ["Ga", 0.5, 0.0, 0.1062], ["Ga", 0.6667, 0.3333, 0.1062], ["Ga", 0.8333, 0.6667, 0.1062], ["Ga", 0.8333, 0.1667, 0.1062], ["N", 0.1667, 0.6667, 0.1193], ["N", 0.3333, 1.0, 0.1193], ["N", 0.1667, 0.1667, 0.1193], ["N", 0.3333, 0.5, 0.1193], ["N", 0.5, 0.8333, 0.1193], ["N", 0.5, 0.3333, 0.1193], ["N", 0.6667, 0.6667, 0.1193], ["N", 0.8333, 1.0, 0.1193], ["N", 0.6667, 0.1667, 0.1193], ["N", 0.8333, 0.5, 0.1193], ["N", 0.0, 0.8333, 0.1193], ["N", 1.0, 0.3333, 0.1193], ["Ga", 0.1667, 0.6667, 0.1593], ["Ga", 0.3333, 1.0, 0.1593], ["Ga", 0.1667, 0.1667, 0.1593], ["Ga", 0.3333, 0.5, 0.1593], ["Ga", 0.5, 0.8333, 0.1593], ["Ga", 0.5, 0.3333, 0.1593], ["Ga", 0.6667, 0.6667, 0.1593], ["Ga", 0.8333, 1.0, 0.1593], ["Ga", 0.6667, 0.1667, 0.1593], ["Ga", 0.8333, 0.5, 0.1593], ["Ga", 0.0, 0.8333, 0.1593], ["Ga", 1.0, 0.3333, 0.1593], ["N", 0.0, 0.5, 0.1723], ["N", 0.1667, 0.8333, 0.1723], ["N", 0.0, 0.0, 0.1723], ["N", 0.1667, 0.3333, 0.1723], ["N", 0.3333, 0.6667, 0.1723], ["N", 0.3333, 0.1667, 0.1723], ["N", 0.5, 0.5, 0.1723], ["N", 0.6667, 0.8333, 0.1723], ["N", 0.5, 0.0, 0.1723], ["N", 0.6667, 0.3333, 0.1723], ["N", 0.8333, 0.6667, 0.1723], ["N", 0.8333, 0.1667, 0.1723], ["Ga", 0.0, 0.5, 0.2123], ["Ga", 0.1667, 0.8333, 0.2123], ["Ga", 0.0, 0.0, 0.2123], ["Ga", 0.1667, 0.3333, 0.2123], ["Ga", 0.3333, 0.6667, 0.2123], ["Ga", 0.3333, 0.1667, 0.2123], ["Ga", 0.5, 0.5, 0.2123], ["Ga", 0.6667, 0.8333, 0.2123], ["Ga", 0.5, 0.0, 0.2123], ["Ga", 0.6667, 0.3333, 0.2123], ["Ga", 0.8333, 0.6667, 0.2123], ["Ga", 0.8333, 0.1667, 0.2123], ["N", 0.1667, 0.6667, 0.2254], ["N", 0.3333, 1.0, 0.2254], ["N", 0.1667, 0.1667, 0.2254], ["N", 0.3333, 0.5, 0.2254], ["N", 0.5, 0.8333, 0.2254], ["N", 0.5, 0.3333, 0.2254], ["N", 0.6667, 0.6667, 0.2254], ["N", 0.8333, 1.0, 0.2254], ["N", 0.6667, 0.1667, 0.2254], ["N", 0.8333, 0.5, 0.2254], ["N", 0.0, 0.8333, 0.2254], ["N", 1.0, 0.3333, 0.2254], ["H", 0.3333, 1.0, 0.2463], ["H", 0.1667, 0.1667, 0.2463], ["H", 0.3333, 0.5, 0.2463], ["H", 0.5, 0.8333, 0.2463], ["H", 0.6667, 0.6667, 0.2463], ["H", 0.6667, 0.1667, 0.2463], ["H", 0.8333, 0.5, 0.2463], ["H", 0.0, 0.8333, 0.2463], ["H", 1.0, 0.3333, 0.2463], ["O", 0.6377, 0.2006, 0.8044], ["O", 0.0779, 0.3087, 0.7187], ["Ca", 0.0314, 0.3464, 0.941], ["O", 0.2166, 0.9224, 0.7624], ["Sc", 0.5999, 0.7938, 0.8125], ["O", 0.8473, 0.6778, 0.9579], ["O", 0.6395, 0.2917, 0.8598], ["Ca", 0.7888, 0.5724, 0.7024], ["O", 0.2012, 0.8018, 0.915], ["O", 0.821, 0.3335, 0.6658], ["Sc", 0.8254, 0.9231, 0.7478], ["O", 0.9938, 0.5735, 0.7179], ["Sc", 0.3473, 0.7872, 0.8392], ["Ca", 0.4081, 0.8151, 0.9318], ["Sc", 0.1547, 0.0546, 0.7771], ["Ca", 0.8103, 0.3972, 0.7829], ["Sc", 0.909, 0.009, 0.8198], ["O", 0.9134, 0.4535, 0.8923], ["O", 0.9705, 0.7122, 0.8613], ["Ca", 0.946, 0.2804, 0.8701], ["O", 0.6801, 0.3478, 0.7226], ["Ca", 0.8215, 0.4874, 0.9362], ["O", 0.9793, 0.8732, 0.8], ["O", 0.8183, 0.8613, 0.9042], ["O", 0.9823, 0.181, 0.9073], ["O", 0.3855, 0.3999, 0.8213], ["O", 0.0301, 0.0278, 0.7416], ["Ca", 0.5115, 0.4018, 0.6294], ["O", 0.079, 0.1643, 0.7998], ["O", 0.5077, 0.9143, 0.807], ["O", 0.2042, 0.63, 0.8609], ["Sc", 0.8067, 0.5062, 0.8643], ["O", 0.5052, 0.4921, 0.9585], ["O", 0.1577, 0.828, 0.6131], ["Ca", 0.0338, 0.7956, 0.7379], ["O", 0.7928, 0.0978, 0.8432], ["O", 0.6694, 0.3395, 0.6136], ["O", 0.7986, 0.529, 0.8217], ["Sc", 0.5085, 0.3166, 0.8882], ["O", 0.7716, 0.9378, 0.7872], ["Sc", 0.0018, 0.8257, 0.6335], ["O", 0.4759, 0.7103, 0.8444], ["Ca", 0.2521, 0.459, 0.6951], ["Ca", 0.6221, 0.8602, 0.8794], ["O", 0.488, 0.674, 0.9102], ["O", 0.2084, 0.3276, 0.9606], ["O", 0.9961, 0.5056, 0.9604], ["Ca", 0.8827, 0.3283, 0.7147], ["O", 0.472, 0.5582, 0.6093], ["Sc", 0.4809, 0.2589, 0.7456], ["O", 0.997, 0.4929, 0.6143], ["Ca", 0.3341, 0.5241, 0.8714], ["O", 0.1825, 0.0663, 0.9155], ["Ca", 0.6645, 0.1403, 0.6361], ["Ca", 0.3314, 0.9914, 0.6406], ["O", 0.6826, 0.5133, 0.8942], ["Ca", 0.2772, 0.5669, 0.6237], ["Sc", 0.9048, 0.8472, 0.8689], ["Sc", 0.2263, 0.2145, 0.8322], ["Sc", 0.1558, 0.1573, 0.6316], ["O", 0.896, 0.2727, 0.7614], ["Ca", 0.7478, 0.6391, 0.7817], ["O", 0.4858, 0.9853, 0.9641], ["Ca", 0.5452, 0.3275, 0.8192], ["O", 0.9511, 0.6664, 0.664], ["Sc", 0.1156, 0.618, 0.8954], ["O", 0.1346, 0.999, 0.6564], ["Ca", 0.6781, 0.0757, 0.7715], ["Sc", 0.5799, 0.2728, 0.687], ["Sc", 0.844, 0.0246, 0.9304], ["Sc", 0.3883, 0.4411, 0.7828], ["Ca", 0.4136, 0.9407, 0.7145], ["O", 0.9675, 0.627, 0.776], ["O", 0.3359, 0.1818, 0.6142], ["O", 0.3516, 0.6541, 0.963], ["Sc", 0.3276, 0.2147, 0.9399], ["O", 0.1945, 0.5078, 0.9123], ["O", 0.2574, 0.0696, 0.9683], ["O", 0.0441, 0.0345, 0.8552], ["O", 0.8176, 0.1596, 0.9593], ["Sc", 0.1139, 0.6705, 0.6858], ["O", 0.4786, 0.18, 0.9175], ["Ca", 0.0722, 0.8834, 0.9435], ["O", 0.5092, 0.0801, 0.673], ["O", 0.5736, 0.4151, 0.7744], ["Sc", 0.8333, 0.491, 0.6387], ["O", 0.8347, 0.6548, 0.6132], ["O", 0.1945, 0.8587, 0.7011], ["O", 0.3374, 0.197, 0.8649], ["O", 0.4056, 0.2344, 0.7068], ["O", 0.2907, 0.2567, 0.7591], ["O", 0.4886, 0.0836, 0.7542], ["O", 0.783, 0.7303, 0.7368], ["O", 0.4611, 0.9548, 0.8631], ["Sc", 0.3522, 0.5129, 0.9365], ["Sc", 0.3687, 0.9814, 0.7896], ["Ca", 0.5205, 0.7163, 0.7392], ["O", 0.3158, 0.1139, 0.8063], ["Ca", 0.6711, 0.6572, 0.9274], ["O", 0.4848, 0.9746, 0.6122], ["O", 0.3505, 0.3548, 0.9081], ["O", 0.6663, 0.9386, 0.7337], ["O", 0.3282, 0.6858, 0.7209], ["O", 0.6526, 0.0007, 0.9172], ["Ca", 0.3056, 0.9951, 0.8877], ["Ca", 0.1731, 0.1162, 0.6984], ["Ca", 0.1557, 0.6095, 0.7546], ["O", 0.6454, 0.4531, 0.6661], ["Sc", 0.0134, 0.7229, 0.8137], ["O", 0.8446, 0.1623, 0.6136], ["O", 0.227, 0.4664, 0.7702], ["O", 0.6656, 0.3134, 0.9614], ["O", 0.1872, 0.5606, 0.664], ["O", 0.9982, 0.9862, 0.6111], ["Ca", 0.0021, 0.3266, 0.6428], ["O", 0.1781, 0.2725, 0.6647], ["O", 0.1557, 0.3126, 0.8588], ["Sc", 0.1577, 0.1907, 0.8892], ["O", 0.7627, 0.8276, 0.8411], ["Sc", 0.6216, 0.1349, 0.9416], ["Sc", 0.0843, 0.275, 0.7578], ["Sc", 0.6221, 0.1092, 0.8397], ["O", 0.9452, 0.9817, 0.9609], ["O", 0.2202, 0.799, 0.8115], ["O", 0.5426, 0.6533, 0.7823], ["O", 0.1679, 0.3382, 0.6108]]}, "structure_after_r2scan": {"lattice_angstrom": [[9.567, 5.524, 0.0], [-9.567, 5.524, 0.0], [0.0, 0.0, 48.926]], "sites_fractional": [["Ga", 0.991, 0.4956, 0.5765], ["Ga", 0.1639, 0.8353, 0.5757], ["Ga", 0.9973, 0.9973, 0.5747], ["Ga", 0.1575, 0.3291, 0.5733], ["Ga", 0.3297, 0.6668, 0.5649], ["Ga", 0.3315, 0.1679, 0.5748], ["Ga", 0.497, 0.506, 0.5745], ["Ga", 0.6672, 0.8334, 0.5673], ["Ga", 0.496, 0.0002, 0.5752], ["Ga", 0.664, 0.3343, 0.5763], ["Ga", 0.833, 0.6653, 0.576], ["Ga", 0.833, 0.168, 0.5763], ["N", 0.1611, 0.666, 0.5615], ["N", 0.3302, 0.0004, 0.561], ["N", 0.1638, 0.1654, 0.5607], ["N", 0.3273, 0.4978, 0.5596], ["N", 0.4995, 0.834, 0.5597], ["N", 0.4978, 0.3373, 0.5618], ["N", 0.6675, 0.6668, 0.5605], ["N", 0.8326, 0.0015, 0.5606], ["N", 0.6642, 0.1669, 0.5618], ["N", 0.8293, 0.4994, 0.5611], ["N", 0.9969, 0.8311, 0.5608], ["N", 0.9952, 0.3342, 0.5605], ["Ga", 0.1619, 0.6663, 0.5204], ["Ga", 0.3326, 0.0003, 0.5213], ["Ga", 0.1668, 0.1661, 0.521], ["Ga", 0.3325, 0.4969, 0.5196], ["Ga", 0.5011, 0.836, 0.5189], ["Ga", 0.5002, 0.3331, 0.5216], ["Ga", 0.6678, 0.6649, 0.5202], ["Ga", 0.836, 0.003, 0.5203], ["Ga", 0.6672, 0.1679, 0.5218], ["Ga", 0.8322, 0.4994, 0.5216], ["Ga", 0.9992, 0.8328, 0.5213], ["Ga", 0.9989, 0.3338, 0.5211], ["N", 0.0, 0.5, 0.5073], ["N", 0.1667, 0.8333, 0.5073], ["N", 0.0, 0.0, 0.5073], ["N", 0.1667, 0.3333, 0.5073], ["N", 0.3333, 0.6667, 0.5073], ["N", 0.3333, 0.1667, 0.5073], ["N", 0.5, 0.5, 0.5073], ["N", 0.6667, 0.8333, 0.5073], ["N", 0.5, 0.0, 0.5073], ["N", 0.6667, 0.3333, 0.5073], ["N", 0.8333, 0.6667, 0.5073], ["N", 0.8333, 0.1667, 0.5073], ["Ga", 0.0, 0.5, 0.4673], ["Ga", 0.1667, 0.8333, 0.4673], ["Ga", 0.0, 0.0, 0.4673], ["Ga", 0.1667, 0.3333, 0.4673], ["Ga", 0.3333, 0.6667, 0.4673], ["Ga", 0.3333, 0.1667, 0.4673], ["Ga", 0.5, 0.5, 0.4673], ["Ga", 0.6667, 0.8333, 0.4673], ["Ga", 0.5, 0.0, 0.4673], ["Ga", 0.6667, 0.3333, 0.4673], ["Ga", 0.8333, 0.6667, 0.4673], ["Ga", 0.8333, 0.1667, 0.4673], ["N", 0.1667, 0.6667, 0.4542], ["N", 0.3333, 1.0, 0.4542], ["N", 0.1667, 0.1667, 0.4542], ["N", 0.3333, 0.5, 0.4542], ["N", 0.5, 0.8333, 0.4542], ["N", 0.5, 0.3333, 0.4542], ["N", 0.6667, 0.6667, 0.4542], ["N", 0.8333, 1.0, 0.4542], ["N", 0.6667, 0.1667, 0.4542], ["N", 0.8333, 0.5, 0.4542], ["N", 0.0, 0.8333, 0.4542], ["N", 1.0, 0.3333, 0.4542], ["Ga", 0.1667, 0.6667, 0.4142], ["Ga", 0.3333, 1.0, 0.4142], ["Ga", 0.1667, 0.1667, 0.4142], ["Ga", 0.3333, 0.5, 0.4142], ["Ga", 0.5, 0.8333, 0.4142], ["Ga", 0.5, 0.3333, 0.4142], ["Ga", 0.6667, 0.6667, 0.4142], ["Ga", 0.8333, 1.0, 0.4142], ["Ga", 0.6667, 0.1667, 0.4142], ["Ga", 0.8333, 0.5, 0.4142], ["Ga", 0.0, 0.8333, 0.4142], ["Ga", 1.0, 0.3333, 0.4142], ["N", 0.0, 0.5, 0.4011], ["N", 0.1667, 0.8333, 0.4011], ["N", 0.0, 0.0, 0.4011], ["N", 0.1667, 0.3333, 0.4011], ["N", 0.3333, 0.6667, 0.4011], ["N", 0.3333, 0.1667, 0.4011], ["N", 0.5, 0.5, 0.4011], ["N", 0.6667, 0.8333, 0.4011], ["N", 0.5, 0.0, 0.4011], ["N", 0.6667, 0.3333, 0.4011], ["N", 0.8333, 0.6667, 0.4011], ["N", 0.8333, 0.1667, 0.4011], ["Ga", 0.0, 0.5, 0.3611], ["Ga", 0.1667, 0.8333, 0.3611], ["Ga", 0.0, 0.0, 0.3611], ["Ga", 0.1667, 0.3333, 0.3611], ["Ga", 0.3333, 0.6667, 0.3611], ["Ga", 0.3333, 0.1667, 0.3611], ["Ga", 0.5, 0.5, 0.3611], ["Ga", 0.6667, 0.8333, 0.3611], ["Ga", 0.5, 0.0, 0.3611], ["Ga", 0.6667, 0.3333, 0.3611], ["Ga", 0.8333, 0.6667, 0.3611], ["Ga", 0.8333, 0.1667, 0.3611], ["N", 0.1667, 0.6667, 0.3481], ["N", 0.3333, 1.0, 0.3481], ["N", 0.1667, 0.1667, 0.3481], ["N", 0.3333, 0.5, 0.3481], ["N", 0.5, 0.8333, 0.3481], ["N", 0.5, 0.3333, 0.3481], ["N", 0.6667, 0.6667, 0.3481], ["N", 0.8333, 1.0, 0.3481], ["N", 0.6667, 0.1667, 0.3481], ["N", 0.8333, 0.5, 0.3481], ["N", 0.0, 0.8333, 0.3481], ["N", 1.0, 0.3333, 0.3481], ["H", 0.3333, 1.0, 0.3272], ["H", 0.1667, 0.1667, 0.3272], ["H", 0.3333, 0.5, 0.3272], ["H", 0.5, 0.8333, 0.3272], ["H", 0.6667, 0.6667, 0.3272], ["H", 0.6667, 0.1667, 0.3272], ["H", 0.8333, 0.5, 0.3272], ["H", 0.0, 0.8333, 0.3272], ["H", 1.0, 0.3333, 0.3272], ["Ga", 0.0002, 0.5006, 0.9978], ["Ga", 0.1715, 0.8351, 0.0071], ["Ga", 0.9981, 0.0033, 0.9971], ["Ga", 0.1767, 0.3332, 0.9979], ["Ga", 0.3366, 0.6621, 0.999], ["Ga", 0.3241, 0.153, 0.0013], ["Ga", 0.5009, 0.4967, 0.9966], ["Ga", 0.6681, 0.8324, 0.0067], ["Ga", 0.5026, 0.9986, 0.0008], ["Ga", 0.6665, 0.3307, 0.9983], ["Ga", 0.8385, 0.667, 0.996], ["Ga", 0.8349, 0.1693, 0.9973], ["N", 0.1699, 0.6656, 0.0127], ["N", 0.3393, 0.9974, 0.0157], ["N", 0.1622, 0.1632, 0.0133], ["N", 0.3388, 0.4986, 0.0131], ["N", 0.5001, 0.8306, 0.0138], ["N", 0.496, 0.3272, 0.0114], ["N", 0.6707, 0.6648, 0.0116], ["N", 0.8335, 0.0027, 0.0129], ["N", 0.6698, 0.1665, 0.0129], ["N", 0.8328, 0.5006, 0.012], ["N", 0.0019, 0.8356, 0.0117], ["N", 0.0052, 0.3336, 0.0111], ["Ga", 0.1667, 0.6641, 0.0532], ["Ga", 0.3356, 0.0014, 0.0547], ["Ga", 0.1655, 0.1669, 0.0527], ["Ga", 0.334, 0.4989, 0.0524], ["Ga", 0.4983, 0.8329, 0.0537], ["Ga", 0.5, 0.333, 0.0518], ["Ga", 0.6668, 0.6636, 0.0527], ["Ga", 0.8353, 0.0031, 0.0531], ["Ga", 0.6681, 0.1677, 0.0525], ["Ga", 0.8332, 0.4999, 0.0519], ["Ga", 0.9978, 0.8336, 0.0527], ["Ga", 0.0012, 0.3332, 0.0515], ["N", 0.0, 0.5, 0.0662], ["N", 0.1667, 0.8333, 0.0662], ["N", 0.0, 0.0, 0.0662], ["N", 0.1667, 0.3333, 0.0662], ["N", 0.3333, 0.6667, 0.0662], ["N", 0.3333, 0.1667, 0.0662], ["N", 0.5, 0.5, 0.0662], ["N", 0.6667, 0.8333, 0.0662], ["N", 0.5, 0.0, 0.0662], ["N", 0.6667, 0.3333, 0.0662], ["N", 0.8333, 0.6667, 0.0662], ["N", 0.8333, 0.1667, 0.0662], ["Ga", 0.0, 0.5, 0.1062], ["Ga", 0.1667, 0.8333, 0.1062], ["Ga", 0.0, 0.0, 0.1062], ["Ga", 0.1667, 0.3333, 0.1062], ["Ga", 0.3333, 0.6667, 0.1062], ["Ga", 0.3333, 0.1667, 0.1062], ["Ga", 0.5, 0.5, 0.1062], ["Ga", 0.6667, 0.8333, 0.1062], ["Ga", 0.5, 0.0, 0.1062], ["Ga", 0.6667, 0.3333, 0.1062], ["Ga", 0.8333, 0.6667, 0.1062], ["Ga", 0.8333, 0.1667, 0.1062], ["N", 0.1667, 0.6667, 0.1193], ["N", 0.3333, 1.0, 0.1193], ["N", 0.1667, 0.1667, 0.1193], ["N", 0.3333, 0.5, 0.1193], ["N", 0.5, 0.8333, 0.1193], ["N", 0.5, 0.3333, 0.1193], ["N", 0.6667, 0.6667, 0.1193], ["N", 0.8333, 1.0, 0.1193], ["N", 0.6667, 0.1667, 0.1193], ["N", 0.8333, 0.5, 0.1193], ["N", 0.0, 0.8333, 0.1193], ["N", 1.0, 0.3333, 0.1193], ["Ga", 0.1667, 0.6667, 0.1593], ["Ga", 0.3333, 1.0, 0.1593], ["Ga", 0.1667, 0.1667, 0.1593], ["Ga", 0.3333, 0.5, 0.1593], ["Ga", 0.5, 0.8333, 0.1593], ["Ga", 0.5, 0.3333, 0.1593], ["Ga", 0.6667, 0.6667, 0.1593], ["Ga", 0.8333, 1.0, 0.1593], ["Ga", 0.6667, 0.1667, 0.1593], ["Ga", 0.8333, 0.5, 0.1593], ["Ga", 0.0, 0.8333, 0.1593], ["Ga", 1.0, 0.3333, 0.1593], ["N", 0.0, 0.5, 0.1723], ["N", 0.1667, 0.8333, 0.1723], ["N", 0.0, 0.0, 0.1723], ["N", 0.1667, 0.3333, 0.1723], ["N", 0.3333, 0.6667, 0.1723], ["N", 0.3333, 0.1667, 0.1723], ["N", 0.5, 0.5, 0.1723], ["N", 0.6667, 0.8333, 0.1723], ["N", 0.5, 0.0, 0.1723], ["N", 0.6667, 0.3333, 0.1723], ["N", 0.8333, 0.6667, 0.1723], ["N", 0.8333, 0.1667, 0.1723], ["Ga", 0.0, 0.5, 0.2123], ["Ga", 0.1667, 0.8333, 0.2123], ["Ga", 0.0, 0.0, 0.2123], ["Ga", 0.1667, 0.3333, 0.2123], ["Ga", 0.3333, 0.6667, 0.2123], ["Ga", 0.3333, 0.1667, 0.2123], ["Ga", 0.5, 0.5, 0.2123], ["Ga", 0.6667, 0.8333, 0.2123], ["Ga", 0.5, 0.0, 0.2123], ["Ga", 0.6667, 0.3333, 0.2123], ["Ga", 0.8333, 0.6667, 0.2123], ["Ga", 0.8333, 0.1667, 0.2123], ["N", 0.1667, 0.6667, 0.2254], ["N", 0.3333, 1.0, 0.2254], ["N", 0.1667, 0.1667, 0.2254], ["N", 0.3333, 0.5, 0.2254], ["N", 0.5, 0.8333, 0.2254], ["N", 0.5, 0.3333, 0.2254], ["N", 0.6667, 0.6667, 0.2254], ["N", 0.8333, 1.0, 0.2254], ["N", 0.6667, 0.1667, 0.2254], ["N", 0.8333, 0.5, 0.2254], ["N", 0.0, 0.8333, 0.2254], ["N", 1.0, 0.3333, 0.2254], ["H", 0.3333, 1.0, 0.2463], ["H", 0.1667, 0.1667, 0.2463], ["H", 0.3333, 0.5, 0.2463], ["H", 0.5, 0.8333, 0.2463], ["H", 0.6667, 0.6667, 0.2463], ["H", 0.6667, 0.1667, 0.2463], ["H", 0.8333, 0.5, 0.2463], ["H", 0.0, 0.8333, 0.2463], ["H", 1.0, 0.3333, 0.2463], ["O", 0.6342, 0.1725, 0.808], ["O", 0.0967, 0.3291, 0.7184], ["Ca", 0.0431, 0.3602, 0.9398], ["O", 0.2533, 0.9465, 0.7615], ["Sc", 0.6265, 0.7896, 0.8121], ["O", 0.8568, 0.6822, 0.9586], ["O", 0.6628, 0.3064, 0.8618], ["Ca", 0.8038, 0.5797, 0.7027], ["O", 0.2206, 0.8131, 0.9132], ["O", 0.8097, 0.3214, 0.6666], ["Sc", 0.8389, 0.9007, 0.7533], ["O", 0.9952, 0.5657, 0.7171], ["Sc", 0.3699, 0.7871, 0.8362], ["Ca", 0.4175, 0.818, 0.9311], ["Sc", 0.1705, 0.0545, 0.7781], ["Ca", 0.8389, 0.3871, 0.7906], ["Sc", 0.9256, 0.042, 0.8243], ["O", 0.932, 0.4682, 0.8939], ["O", 0.994, 0.7227, 0.8639], ["Ca", 0.989, 0.3174, 0.8714], ["O", 0.6922, 0.3475, 0.7219], ["Ca", 0.8311, 0.4929, 0.9366], ["O", 0.9916, 0.8544, 0.7926], ["O", 0.8403, 0.8697, 0.9057], ["O", 0.0023, 0.1922, 0.907], ["O", 0.4096, 0.4113, 0.8196], ["O", 0.04, 0.0519, 0.7448], ["Ca", 0.49, 0.3827, 0.6348], ["O", 0.0987, 0.1692, 0.8013], ["O", 0.492, 0.8577, 0.7975], ["O", 0.2212, 0.6328, 0.8585], ["Sc", 0.8255, 0.5203, 0.8661], ["O", 0.5158, 0.5021, 0.9593], ["O", 0.1553, 0.8333, 0.6129], ["Ca", 0.0585, 0.7787, 0.7437], ["O", 0.8348, 0.1377, 0.8454], ["O", 0.659, 0.3384, 0.6139], ["O", 0.824, 0.5317, 0.8238], ["Sc", 0.5266, 0.3264, 0.8891], ["O", 0.7946, 0.9561, 0.7927], ["Sc", 0.0029, 0.8303, 0.6343], ["O", 0.5042, 0.7177, 0.8451], ["Ca", 0.2754, 0.4748, 0.6955], ["Ca", 0.6399, 0.8603, 0.8799], ["O", 0.5016, 0.6784, 0.9107], ["O", 0.2121, 0.3371, 0.9608], ["O", 0.0034, 0.5104, 0.9613], ["Ca", 0.8886, 0.3258, 0.7139], ["O", 0.485, 0.5457, 0.61], ["Sc", 0.5055, 0.2512, 0.7456], ["O", 0.9749, 0.4901, 0.6135], ["Ca", 0.3568, 0.5353, 0.8716], ["O", 0.1972, 0.0665, 0.9136], ["Ca", 0.6625, 0.1381, 0.6348], ["Ca", 0.3327, 0.9911, 0.6392], ["O", 0.698, 0.523, 0.896], ["Ca", 0.3009, 0.5369, 0.6294], ["Sc", 0.932, 0.8623, 0.8705], ["Sc", 0.2507, 0.2284, 0.8311], ["Sc", 0.1657, 0.1663, 0.6322], ["O", 0.9323, 0.2926, 0.7629], ["Ca", 0.7732, 0.6206, 0.7798], ["O", 0.4968, 0.9875, 0.9638], ["Ca", 0.5548, 0.3221, 0.8203], ["O", 0.9588, 0.6677, 0.6635], ["Sc", 0.1334, 0.6338, 0.893], ["O", 0.1362, 0.0091, 0.6572], ["Ca", 0.7063, 0.0774, 0.7711], ["Sc", 0.5999, 0.2692, 0.686], ["Sc", 0.861, 0.0356, 0.9299], ["Sc", 0.4252, 0.444, 0.7803], ["Ca", 0.4033, 0.9566, 0.7146], ["O", 0.0029, 0.6101, 0.7796], ["O", 0.3306, 0.1745, 0.6128], ["O", 0.358, 0.6581, 0.9628], ["Sc", 0.344, 0.2069, 0.9383], ["O", 0.2077, 0.5169, 0.9107], ["O", 0.261, 0.0685, 0.9678], ["O", 0.0731, 0.0461, 0.8559], ["O", 0.8288, 0.1675, 0.9592], ["Sc", 0.1284, 0.6744, 0.6879], ["O", 0.4919, 0.1785, 0.9166], ["Ca", 0.0762, 0.8872, 0.9415], ["O", 0.5104, 0.0741, 0.6706], ["O", 0.5976, 0.402, 0.776], ["Sc", 0.8237, 0.4996, 0.6385], ["O", 0.8359, 0.6636, 0.6135], ["O", 0.1816, 0.8654, 0.702], ["O", 0.3657, 0.2128, 0.8642], ["O", 0.4174, 0.1878, 0.7087], ["O", 0.3107, 0.2571, 0.7579], ["O", 0.5218, 0.0846, 0.7548], ["O", 0.8331, 0.7283, 0.7385], ["O", 0.4856, 0.9584, 0.8606], ["Sc", 0.3616, 0.5146, 0.9368], ["Sc", 0.3976, 0.9935, 0.7905], ["Ca", 0.4716, 0.7384, 0.7534], ["O", 0.3366, 0.1268, 0.8062], ["Ca", 0.6839, 0.666, 0.9285], ["O", 0.4839, 0.973, 0.6112], ["O", 0.3657, 0.3563, 0.9094], ["O", 0.683, 0.9168, 0.7396], ["O", 0.3051, 0.6975, 0.7197], ["O", 0.6676, 0.0054, 0.917], ["Ca", 0.3161, 0.997, 0.8829], ["Ca", 0.1871, 0.0789, 0.7018], ["Ca", 0.1286, 0.5465, 0.751], ["O", 0.6523, 0.453, 0.667], ["Sc", 0.0362, 0.7278, 0.8141], ["O", 0.8442, 0.1649, 0.6128], ["O", 0.2824, 0.4868, 0.7643], ["O", 0.6683, 0.3151, 0.9612], ["O", 0.1831, 0.5525, 0.6647], ["O", 0.0022, 0.9929, 0.6117], ["Ca", 0.9926, 0.3416, 0.6404], ["O", 0.274, 0.3294, 0.6596], ["O", 0.182, 0.3255, 0.8586], ["Sc", 0.1764, 0.1993, 0.8886], ["O", 0.792, 0.8506, 0.844], ["Sc", 0.6336, 0.137, 0.9413], ["Sc", 0.1134, 0.2693, 0.7553], ["Sc", 0.6529, 0.1322, 0.8459], ["O", 0.9523, 0.9845, 0.9609], ["O", 0.2433, 0.8381, 0.8166], ["O", 0.5885, 0.6575, 0.7814], ["O", 0.1565, 0.3323, 0.6106]]}, "definitions": "The barrier for holes is the channel's valence edge less the insulator's, and that for electrons is the insulator's conduction edge less the channel's. By our own rule, the glass's valence edge passes over one filled level for every 20 anions, which in oxides usually puts it 0.2 to 0.7 eV under the highest, and with nitrogen can put it further. Its conduction edge passes over up to as many empty levels that are spread over fewer than ten atoms.", "run_times": ["r²SCAN and HSE06 on the channel's crystal (4 atoms): 11 s on 16 vCPUs (Intel Xeon).", "melt, quench and vibrations of the glass with PET-MAD, 6 runs (108 atoms): 1,427 to 1,481 s each on 4 vCPUs (Intel Xeon).", "r²SCAN relaxation of the glass in the DFT code, 6 runs (108 atoms): 115 to 456 s each on 16 vCPUs (AMD EPYC).", "levels of the glass in the DFT code, once with HSE06 and twice with dielectric-dependent PBE0, 6 runs (108 atoms): 247 to 586 s each on 16 vCPUs (AMD EPYC, Intel Xeon).", "melt and quench of the insulator on the channel with PET-MAD, 10 runs (294 atoms): 735 to 2,307 s each on 16 vCPUs (AMD EPYC, Intel Xeon).", "r²SCAN relaxation of the stack in the DFT code, 10 runs (384 atoms): 409 to 1,208 s each on 16 vCPUs (AMD EPYC, Intel Xeon)."]}